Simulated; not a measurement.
{"formula": "InAlAs2", "space_group": "P-4m2", "property": "point defect", "of": {"defect": "As on Al's site"}, "method": {"name": "HSE06 supercell at one k-point, with the atoms held where r²SCAN+rVV10 left them after a search in PBEsol, and corrected for its size", "program": "VASP 6.6.1, with our DFT code for the band gap and the permittivities, and pydefect 0.10.1 for the correction", "known_error": "This sort of defect wasn't checked systematically, but donors' levels deeper than 0.1 eV were 0.3 eV from measured ones on average, and anion vacancies' 0.5 eV."}, "notes": ["Charges from +2 to −2 were calculated, in a supercell of 48 atoms whose images lie 11.0 Å apart. There, at one mean-value k-point, away from Γ, VASP relaxed 20 defect structures with PBEsol, and then, with r²SCAN+rVV10, the best at each charge that the defect held. A relaxation stops, often at its first step in the second functional, once it is predicted to gain under 4 meV more in the first or 8 meV in the second, and that gain is counted. One that runs out of steps may have up to 50 meV left. The size correction (after Kumagai and Oba) uses a static permittivity of 12.1 to 12.3 by axis.", "Only the nearest neighbours are listed, so longer bonds may be left out.", "The remaining notes are on the crystal's structure and ground state.", "The gap in r²SCAN+rVV10 is typically 20 to 30% too narrow, by our tests."], "caution": "The crystal's structure or ground state is in some doubt; see the notes after the results.", "structure": {"cell": {"a": 4.144, "c": 5.875}, "sites": [["In", "1a", 0, 0, 0], ["Al", "1c", 0.5, 0.5, 0.5], ["As", "2g", 0, 0.5, 0.2714]], "relaxed_in": "r²SCAN+rVV10", "starting_structure": "a calculated one, made by putting other elements into a structure from the Materials Project or the Crystallography Open Database and relaxing it with the learned potential PET-OMat"}, "values": {"host_band_gap_eV": 1.53, "stable_charges": [2, 1, 0], "transition_levels": [{"charges": "+2/+1", "above_valence_band_eV": 0.39, "below_conduction_band_eV": 1.14}, {"charges": "+1/0", "above_valence_band_eV": 0.79, "below_conduction_band_eV": 0.74}]}, "ground_state": {"method": "r²SCAN+rVV10", "program": "our DFT code", "energy_above_hull_meV_per_atom": 12, "magnetic_order": "none"}, "notes_on_the_results": {"notes": ["VASP then ran HSE06 on four of the defect's structures and on the perfect cell, with the atoms held. Those are the states that were stable in r²SCAN or might become so, and the hybrid hasn't tested any other charge. The valence-band top is the perfect cell's highest level, moved by r²SCAN's step from its k-point to the true top, and the gap of 1.5 eV is HSE06's by our DFT code.", "As the Fermi level rises through the gap, the defect's charge goes from +2 to +1, then 0. (+2/+1) lies 0.39 eV above the valence-band top and 1.14 eV below the conduction-band bottom. (+1/0) lies 0.79 eV above the valence-band top and 0.74 eV below the conduction-band bottom. No negative state was found to be stable in the gap (though the crossing (0/−1) lies only 0.36 eV inside the conduction band).", "Counting from the valence-band top, the study from r²SCAN+rVV10's energies, in the same gap, has (+2/+1) at 0.24 eV; (+1/0) at 0.67 eV.", "At a charge of +2, it has 4 As at 2.49 Å, where Al had 4 As at 2.47 Å. At a charge of +1, with one unpaired electron and 80% of the atoms' spin on five As, it has 4 As at 2.55 Å, where Al had 4 As at 2.47 Å. At a charge of 0, it has 4 As at 2.57 to 2.61 Å, where Al had 4 As at 2.47 Å.", "The remaining notes are on the crystal's structure and ground state.", "Another structure of this formula, one from Alexandria in space group I-42d, lies 12 meV per atom below the crystal."]}, "run_times": {"this_property": ["Our DFT code, r²SCAN single point, 2 runs (4 atoms): 4 s (96 k-points) and 5 s (392 k-points) on 4 vCPUs (AMD EPYC).", "Our DFT code, r²SCAN single point with band energies, 3 runs (4 atoms): from 3 s (96 k-points, bands at 14 k-points) to 5 s (96 k-points, bands at 78 k-points) on 4 vCPUs (AMD EPYC), summing to 12 s.", "Our DFT code, HSE06 single point with band energies (4 atoms, 245 k-points, bands at 4 k-points): 38 s on 16 vCPUs (AMD EPYC).", "Our DFT code, r²SCAN DFPT Γ-point phonons, permittivity and Born charges with their ground state (4 atoms, 216 k-points, 1,000-point k-mesh for the density and further k-points of its own for the field's response): 79 s on 4 vCPUs (Intel Xeon 6975P-C).", "pydefect, finite-size charge corrections, 21 runs: 2 to 3 s each on 4 vCPUs (AMD EPYC), summing to 52 s.", "Its runs, timed or not, include those on the perfect crystal, and the semilocal search for the defect's structures."]}}